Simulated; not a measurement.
{"formula": "HfMnB4", "space_group": "P6/mmm", "property": "magnetocrystalline anisotropy and orbital moments", "method": {"name": "r²SCAN with spin–orbit coupling, in the projected form, by second variation, summed by tetrahedra", "program": "dft", "known_error": "On 20 ferromagnetic metals in our tests, given their measured structures and orders, it had the measured easy direction for 16 and the anisotropy constant within a factor of two for 10, but another order can reverse its sign. r²SCAN has no unique form for spins that can tilt. On 60 random magnets with small cells, in the DFT code but with smearing, older PAW data and coarser k-meshes, the spin–orbit part in its multicollinear form, which we trust less, differed from the projected form's by a median of 21%, and had the other sign for 6. In the projected form, second variation came within 10% of self-consistent runs for 56 of the 58 of those that had both."}, "notes": ["With so heavy an element, second variation can be a third off a self-consistent result.", "The anisotropy is for 0 K, and includes the dipolar energy. We haven't tested the orbital moments against measurements.", "The remaining notes are on the crystal's structure and ground state.", "r²SCAN can give a metal moments that are too large, or that the real one lacks, and can choose the wrong order."], "values": {"anisotropy_constant_MJ_per_m3": -0.94, "anisotropy_energy_meV_per_magnetic_atom": -0.31, "easy_plane_at_right_angles_to": "c", "direction_is_clear_of_the_k_point_error": true, "orbital_moments_μB": {"spins along c": {"Mn": 0.038}, "spins along a": {"Mn": 0.018}}}, "structure": {"cell": {"a": 3.082, "c": 6.459}, "sites": [["Hf", "1a", 0, 0, 0], ["Mn", "1b", 0, 0, 0.5], ["B", "4h", "1/3", "2/3", 0.268]], "relaxed_in": "r²SCAN", "starting_structure": "a calculated one from the Open Quantum Materials Database"}, "ground_state": {"method": "r²SCAN", "program": "dft", "energy_above_hull_meV_per_atom": 30, "magnetic_order": "antiferromagnetic"}, "notes_on_the_results": {"notes": ["In the calculated order, spins are parallel out to 6.16 Å, and opposed in all of the Mn–Mn pairs at 6.46 Å and in all at 7.16 Å. The real crystal's pattern can be another.", "Spin–orbit coupling is added to the collinear state by second variation. In r²SCAN the spin moments within atomic spheres are Mn ±2.88 μB.", "The spins lie in the plane at right angles to c. Along c they cost 0.311 meV per magnetic atom more, so K = −0.94 MJ/m³, to within about 0.03 from the k-points and how they are summed.", "In meV per magnetic atom, the energy along a less that along c is made of −0.189 from spin–orbit coupling in second variation with smearing, −0.004 from removing the smearing and −0.117 from the dipolar fields between the atoms (without a sample's shape). Half the change in each element's spin–orbit energy is Hf +0.038, Mn −0.214, B +0.001. That splits what two elements cause together equally between them, and would add up to the first part if second order were exact.", "Orbital moments are means over a site's atoms, projected on orthogonalised (Löwdin) atomic orbitals, in second variation, and positive where parallel to the atom's spin.", "The dipolar part is summed over the spin density of the run without spin–orbit coupling. It leaves out each atom's field on itself, taking an atom to be all the points that lie nearest to it. With touching spheres as the atoms, it would be −0.118 meV per magnetic atom, in place of −0.117.", "In its projected form, r²SCAN sees the spin density only along the direction that is being tested, so a tilt of the spins away from that direction has no exchange field.", "The finest k-mesh has 3,456 points. The directions' energies are summed on it by tetrahedra, which have no smearing but converge more slowly with the k-mesh. The density, the spin and orbital moments and the elements' shares have a Gaussian smearing of 0.1 eV. The PAW data and the cutoff, of 528 eV, are the defaults of the DFT code."]}, "run_times": {"this_property": ["r²SCAN single point (12 atoms, 432 k-points, spin-polarised): 30 s on 4 vCPUs (Intel Xeon).", "NumPy and SciPy, dipolar sum over the spin density: 11 s on 4 vCPUs (Intel Xeon).", "r²SCAN single point with force-theorem magnetic anisotropy, continued from the converged state (12 atoms, 432 k-points, 3,456-point k-mesh for the non-self-consistent bands, spin-polarised): 4.2 min on 4 vCPUs (Intel Xeon).", "Together these used 19 vCPU-minutes."]}}